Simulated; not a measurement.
{"formula": "Cs2Au2VTe4", "space_group": "C222", "property": "band gap", "method": {"name": "HSE06, without phonons or spin–orbit coupling", "program": "dft", "known_error": "In our tests on 44 magnetic insulators of 3d metals, HSE06 missed the measured gap, mostly an edge of absorption, by 0.7 eV on average, and was usually too wide."}, "notes": ["The least direct gap is taken within one spin.", "Spin–orbit coupling, which is left out, may narrow this gap.", "In our tests on 257 tellurides, it took 0.2 eV off the gap in the median, and up to 0.6.", "HSE06 can open a false gap in a magnetic chalcogenide, pnictide or intermetallic compound of V, Cr, Fe, Co or Ni that is really a metal, or make a real gap far too wide: in one of our tests three times the measured one.", "HSE06 with spin–orbit coupling isn't set up here for magnets.", "Coordinates of k are in the reciprocal axes of the conventional cell.", "The remaining notes are on the crystal's structure and ground state.", "r²SCAN+rVV10 can give a metal moments that are too large, or that the real one lacks, and can choose the wrong order."], "caution": "The crystal's structure or ground state is in some doubt; see the notes after the results.", "values": {"band_gap_eV": 0.79, "gap_type": "indirect", "valence_top_at": "zone-boundary point k = (0.5, 0.5, 0.5)", "conduction_bottom_at": "Γ", "least_direct_gap_eV": 1.06, "least_direct_gap_at": "zone-boundary point k = (0, 0, 0.5)", "band_gap_with_spin_orbit_eV": null}, "structure": {"cell": {"a": 6.469, "b": 14.669, "c": 6.45}, "sites": [["Cs", "4k", 0.25, 0.25, 0.266], ["Au", "2a", 0, 0, 0], ["Au", "2c", 0.5, 0, 0.5], ["V", "2b", 0, 0.5, 0], ["Te", "8l", 0.2341, 0.397, 0.7677]], "relaxed_in": "r²SCAN+rVV10", "starting_structure": "a calculated one from the Open Quantum Materials Database"}, "ground_state": {"method": "r²SCAN+rVV10", "program": "dft", "energy_above_hull_meV_per_atom": 69, "band_gap_eV": 0.0, "band_gap_with_spin_orbit_eV": 0.0, "magnetic_order": "ferromagnetic", "kind_of_order_is_decided_in_this_method": false}, "notes_on_the_results": {"notes": ["Both edges belong to the majority spin.", "The structure was relaxed as a metal's, since r²SCAN+rVV10 leaves it no gap.", "The remaining notes are on the crystal's structure and ground state.", "The magnetic order is undecided, since the lowest states are too close to rank with confidence."]}, "run_times": {"this_property": ["HSE06 single point with band energies (9 atoms, 75 k-points, bands at 7 k-points, spin-polarised): 5.5 min on 16 vCPUs (Intel Xeon).", "PBEsol+U single point, 4 runs (9 atoms, 15 k-points, spin-polarised): 13 to 19 s each on 4 vCPUs (Intel Xeon), summing to 66 s.", "PBEsol+U search for the lowest filling of the orbitals (9 atoms, 15 k-points, spin-polarised, light settings): 2.6 min on 4 vCPUs (Intel Xeon).", "HSE06 single point (9 atoms, 75 k-points, spin-polarised): 1.7 min on 16 vCPUs (Intel Xeon).", "Together these used 2.2 vCPU-hours."]}}